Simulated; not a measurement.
{"formula": "In7Sn5Bi", "space_group": "Cm", "property": "electric field gradients and quadrupole couplings", "method": {"name": "r²SCAN", "program": "dft", "known_error": "In our tests on 74 crystals, 83 quadrupole couplings of various elements lay typically 10% from the measured ones, and within 25% four times in five, though small ones can be far off."}, "notes": ["The gradients are for atoms at rest. Vzz is the tensor's principal value of largest size. A coupling is the size of eQVzz/h, for the isotope's tabulated quadrupole moment Q (Stone, IAEA, INDC(NDS)-0833, 2021, and for Bi arXiv:2503.19488). A site's number counts its element's sites in the structure's order. The gradients are calculated with harder PAW data than usual, which can change the gradients at elements other than Bi by about a tenth.", "Spin–orbit coupling is left out, which can move the gradients at and beside In, Sn and Bi. In our tests it moved some heavy elements' by next to nothing, and Bi's in Bi₂Se₃ by over half.", "The remaining notes are on the crystal's structure and ground state.", "r²SCAN puts grey tin, the reference for Sn, about 0.1 eV per atom too far below white tin, the metal (against the real difference in Mehl et al., arXiv:2010.07168). So a metal's formation energy can be about 0.1 eV too high for each Sn atom, as our fit to measured intermetallics also finds, with a wide scatter. That changes its energy above the hull only where elemental Sn is a competing phase."], "caution": "Some of these results are doubtful; see the notes after them.", "structure": {"cell": {"a": 13.829, "b": 12.896, "c": 4.572, "beta": 116.05}, "sites": [["In", "2a", 0, 0, 0], ["In", "2a", 0.1723, 0, 0.6883], ["In", "2a", 0.4357, 0, 0.9671], ["In", "4b", 0.4081, 0.2751, 1.0605], ["In", "4b", 0.3095, 0.1278, 0.352], ["Sn", "2a", 0.5965, 0, 0.6671], ["Sn", "4b", 0.0798, 0.2102, 0.8157], ["Sn", "4b", 0.1957, 0.3249, 0.4606], ["Bi", "2a", 0.8233, 0, 0.2707]], "relaxed_in": "r²SCAN", "starting_structure": "a calculated one from the Alexandria database"}, "values": {"sites": {"In1": {"Vzz_1e21_V_per_m2": -4.14, "asymmetry": 0.47, "isotope": "115In", "quadrupole_coupling_size_MHz": 77.3, "highest_NQR_line_MHz": 12.7}, "In2": {"Vzz_1e21_V_per_m2": -6.45, "asymmetry": 0.59, "isotope": "115In", "quadrupole_coupling_size_MHz": 120, "highest_NQR_line_MHz": 19.5}, "In3": {"Vzz_1e21_V_per_m2": -6.95, "asymmetry": 0.39, "isotope": "115In", "quadrupole_coupling_size_MHz": 130, "highest_NQR_line_MHz": 21.3}, "In4": {"Vzz_1e21_V_per_m2": 7.51, "asymmetry": 0.83, "isotope": "115In", "quadrupole_coupling_size_MHz": 140, "highest_NQR_line_MHz": 22.0}, "In5": {"Vzz_1e21_V_per_m2": -5.13, "asymmetry": 0.2, "isotope": "115In", "quadrupole_coupling_size_MHz": 95.8, "highest_NQR_line_MHz": 15.9}, "Sn1": {"Vzz_1e21_V_per_m2": -5.91, "asymmetry": 0.78}, "Sn2": {"Vzz_1e21_V_per_m2": -6.38, "asymmetry": 0.87}, "Sn3": {"Vzz_1e21_V_per_m2": 7.52, "asymmetry": 0.7}, "Bi": {"Vzz_1e21_V_per_m2": 12.2, "asymmetry": 0.24, "Vzz_axis": "along a", "isotope": "209Bi", "quadrupole_coupling_size_MHz": 124, "highest_NQR_line_MHz": 20.6}}}, "ground_state": {"method": "r²SCAN", "program": "dft", "energy_above_hull_meV_per_atom": 84, "magnetic_order": "none"}, "notes_on_the_results": {"notes": ["By Löwdin's projections, Bi's p orbital along the axis of Vzz holds 1.00 electrons, and the two across it 1.06 each on average. These counts move charge from anions to cations, so they compare only between sites with like neighbours, and to about 0.03 electron. In our tests an imbalance of under 0.2 electron followed the gradient poorly.", "At In1, In2, In3, In4, In5, Sn1, Sn2 and Sn3, a coarser mesh of k-points may change the gradient by up to a quarter, or by 0.04 × 10²¹ V/m² where it is small.", "Where the asymmetry is near 1, Vzz's sign and axis say little.", "The remaining notes are on the crystal's structure and ground state.", "The crystal's relaxation moved far from the starting structure."]}, "run_times": {"this_property": ["r²SCAN single point with electric field gradients, 2 runs (13 atoms, 800 eV cutoff): 92 s (264 k-points) and 2.4 min (528 k-points) on 16 vCPUs (AMD EPYC).", "r²SCAN single point (13 atoms, 264 k-points): 38 s on 16 vCPUs (AMD EPYC).", "Together these used 73 vCPU-minutes."]}}